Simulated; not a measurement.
{"formula": "BaLaCuTe3", "space_group": "P2_1/m", "property": "phonon spectrum", "method": {"name": "harmonic phonons by finite displacements in r²SCAN+rVV10", "program": "The DFT code for the forces and phonopy 4.13 for the interpolation, with our own scripts for the force constants and sums", "known_error": "In our tests of r²SCAN on insulators without moments, the highest optical frequency at Γ, without any longitudinal shift, was typically 1.3% from the measured one (91 crystals) and the entropy at 298 K 1.2% (62), with nine in ten within about 6 and 4%, but one soft polar mode was 30% too low."}, "notes": ["The force constants are from frozen waves at 8 distinct wavevectors, on a superlattice that is at least 9 Å across.", "The LO–TO splitting is from Born charges and ε∞ found by perturbation theory with r²SCAN.", "The optical frequencies at Γ are without the shift of the longitudinal modes.", "On a superlattice under 10 Å across the displacements may be off by 5% or more, since it has few of the long waves on which they rest.", "The sums over the modes are given whether or not the crystal survives to each temperature, and leave out anharmonicity and thermal expansion.", "An instability between the calculated wavevectors could be missed, as could a weak one to a uniform strain.", "The Debye temperature is that of a Debye spectrum with the same mean frequency, and can lie far from the usual one, which rests on the sound waves.", "The dispersion's lines are in the reciprocal axes of the conventional cell, and run from Γ up to the wave that doubles the primitive cell. A point with * is interpolated, which is least sure for the lowest branches, and can make a real mode imaginary. At ζ = 0 the longitudinal modes have their shift for that direction. On a superlattice under 10 Å across, a low mode with * can be off by half or more, as one was in our test of HfVGe.", "Wavevectors q are in the reciprocal axes of the conventional cell.", "The values leave out spin–orbit coupling.", "The remaining notes are on the crystal's structure and ground state.", "r²SCAN+rVV10 puts Cu's and Ag's filled d levels too high, so such a compound's gap is typically 0.6 to 1.1 eV too narrow, and can close."], "values": {"has_imaginary_modes": false, "highest_frequency_cm-1": 170, "optical_frequencies_at_gamma_cm-1": [14, 32, 34, 41, 45, 47, 59, 70, 80, 81, 82, 84, 92, 97, 98, 98, 100, 104, 105, 111, 115, 115, 118, 118, 120, 122, 122, 132, 137, 141, 143, 150, 157], "highest_longitudinal_frequency_at_gamma_cm-1": 170, "frequencies_at_zone_boundary_cm-1": {"q = (1/2, 0, 0)": [14, 23, 27, 33, 33, 43, 52, 54, 58, 60, 68, 71, 72, 72, 76, 84, 88, 94, 101, 102, 104, 108, 109, 117, 117, 118, 120, 123, 127, 127, 136, 137, 145, 149, 159, 168], "q = (0, 0, 1/2)": [15, 17, 27, 29, 30, 37, 48, 49, 50, 52, 67, 75, 78, 79, 82, 87, 95, 97, 97, 101, 105, 108, 115, 115, 117, 119, 119, 120, 123, 126, 136, 140, 145, 147, 158, 165], "q = (1/2, 0, 1/2)": [17, 18, 35, 41, 44, 44, 48, 54, 54, 67, 67, 70, 72, 74, 78, 80, 82, 89, 101, 102, 105, 107, 108, 116, 116, 118, 121, 123, 125, 129, 137, 138, 141, 143, 165, 167], "q = (0, 1/2, 1/2)": [26, 26, 50, 50, 52, 52, 62, 62, 70, 70, 77, 77, 79, 79, 83, 83, 94, 94, 104, 104, 114, 114, 116, 116, 119, 119, 127, 127, 127, 127, 130, 130, 140, 140, 153, 153], "q = (1/2, 1/2, 0)": [26, 26, 55, 55, 60, 60, 66, 66, 67, 67, 71, 71, 83, 83, 84, 84, 92, 92, 99, 99, 115, 115, 116, 116, 121, 121, 125, 125, 128, 128, 130, 130, 141, 141, 152, 152], "q = (0, 1/2, 0)": [27, 27, 50, 50, 57, 57, 63, 63, 67, 67, 73, 73, 78, 78, 84, 84, 98, 98, 104, 104, 109, 109, 117, 117, 119, 119, 126, 126, 128, 128, 130, 130, 144, 144, 150, 150], "q = (1/2, 1/2, 1/2)": [28, 28, 51, 51, 53, 53, 66, 66, 68, 68, 79, 79, 82, 82, 84, 84, 89, 89, 101, 101, 116, 116, 117, 117, 119, 119, 126, 126, 129, 129, 130, 130, 143, 143, 149, 149]}, "dispersion_cm-1": {"(ζ, 0, 0)": {"ζ = 0": [0, 0, 0, 14, 32, 36, 41, 45, 47, 59, 70, 80, 81, 82, 84, 92, 97, 98, 99, 100, 104, 111, 112, 115, 115, 118, 119, 120, 122, 128, 132, 138, 143, 148, 157, 169], "ζ = 1/4*": [12, 14, 22, 24, 32, 43, 46, 47, 49, 56, 72, 74, 77, 78, 82, 91, 91, 96, 99, 101, 106, 106, 110, 116, 118, 119, 119, 122, 124, 128, 134, 138, 144, 149, 158, 168], "ζ = 1/2": [14, 23, 27, 33, 33, 43, 52, 54, 58, 60, 68, 71, 72, 72, 76, 84, 88, 94, 101, 102, 104, 108, 109, 117, 117, 118, 120, 123, 127, 127, 136, 137, 145, 149, 159, 168]}, "(0, ζ, 0)": {"ζ = 0": [0, 0, 0, 14, 32, 34, 41, 45, 48, 59, 70, 80, 81, 82, 84, 92, 97, 98, 98, 100, 105, 105, 111, 115, 115, 119, 120, 122, 123, 132, 137, 141, 143, 150, 157, 158], "ζ = 1/4*": [19, 32, 33, 47, 48, 54, 60, 61, 65, 68, 73, 76, 79, 80, 82, 84, 84, 90, 103, 103, 107, 108, 110, 113, 120, 122, 124, 124, 129, 133, 136, 136, 138, 144, 148, 158], "ζ = 1/2": [27, 27, 50, 50, 57, 57, 63, 63, 67, 67, 73, 73, 78, 78, 84, 84, 98, 98, 104, 104, 109, 109, 117, 117, 119, 119, 126, 126, 128, 128, 130, 130, 144, 144, 150, 150]}, "(0, 0, ζ)": {"ζ = 0": [0, 0, 0, 14, 32, 34, 41, 45, 47, 59, 70, 80, 81, 82, 89, 92, 97, 98, 100, 100, 104, 109, 111, 115, 115, 118, 119, 120, 122, 127, 132, 138, 143, 146, 157, 168], "ζ = 1/4*": [12, 13, 17, 29, 30, 36, 39, 46, 51, 53, 74, 76, 79, 82, 84, 89, 97, 97, 97, 100, 104, 107, 114, 115, 116, 119, 119, 120, 123, 126, 134, 139, 144, 147, 157, 166], "ζ = 1/2": [15, 17, 27, 29, 30, 37, 48, 49, 50, 52, 67, 75, 78, 79, 82, 87, 95, 97, 97, 101, 105, 108, 115, 115, 117, 119, 119, 120, 123, 126, 136, 140, 145, 147, 158, 165]}}, "density_of_states": {"bin_width_cm-1": 10, "percent_of_modes": [0, 2, 3, 4, 5, 8, 6, 9, 8, 6, 10, 9, 12, 8, 6, 3, 1]}, "mean_frequency_cm-1": 94, "mean_frequency_by_element_cm-1": {"Ba": 81, "La": 104, "Cu": 89, "Te": 96}, "debye_temperature_of_the_mean_frequency_K": 180, "widest_gap_cm-1": 0, "zero_point_energy_meV_per_atom": 17.4, "vibrational_free_energy_meV_per_atom": {"50 K": 16, "100 K": 7, "200 K": -25, "298 K": -68, "600 K": -247, "1000 K": -544}, "vibrational_entropy_J_per_K_mol_atoms": {"50 K": 9.6, "100 K": 22.1, "200 K": 37.9, "298 K": 47.5, "600 K": 64.8, "1000 K": 77.5}, "isochoric_heat_capacity_J_per_K_mol_atoms": {"50 K": 14.2, "100 K": 21.2, "200 K": 23.9, "298 K": 24.5, "600 K": 24.8, "1000 K": 24.9}, "isochoric_specific_heat_at_298_K_J_per_g_K": 0.203, "mean_on_site_force_constant_N_per_m": {"Ba": 59, "La": 102, "Cu": 35, "Te": 79}, "rms_displacement_along_one_axis_at_298_K_Å": {"Ba": 0.116, "La": 0.106, "Cu": 0.216, "Te": 0.126}, "rms_displacement_along_one_axis_at_0_K_Å": {"Ba": 0.042, "La": 0.038, "Cu": 0.065, "Te": 0.042}, "rms_displacement_by_axis_at_298_K_Å": {"Ba": {"a": 0.116, "b": 0.105, "c": 0.123}, "La": {"a": 0.104, "b": 0.094, "c": 0.121}, "Cu": {"a": 0.2, "b": 0.27, "c": 0.151}, "Te": {"a": 0.144, "b": 0.116, "c": 0.115}}}, "structure": {"cell": {"a": 9.618, "b": 4.508, "c": 9.846, "beta": 102.8}, "sites": [["Ba", "2e", 0.1793, 0.25, 0.2421], ["La", "2e", 0.6716, 0.25, 0.1656], ["Cu", "2e", 0.0811, 0.25, 0.5901], ["Te", "2e", 0.1022, 0.25, 0.864], ["Te", "2e", 0.5647, 0.25, 0.8255], ["Te", "2e", 0.8009, 0.25, 0.4869]], "relaxed_in": "r²SCAN+rVV10", "starting_structure": "a calculated one from the Alexandria database"}, "ground_state": {"method": "r²SCAN+rVV10", "program": "dft", "energy_above_hull_meV_per_atom": 32, "magnetic_order": "none"}, "notes_on_the_results": {"notes": ["The zone's boundary is listed only where a wave doubles the cell. The softest mode there has 51% of its kinetic energy on Cu and 41% on Te, and moves the atoms mostly along b. Cu moves furthest.", "The spectrum has no gap wider than 6 cm⁻¹.", "The remaining notes are on the crystal's structure and ground state.", "The crystal lies 32 meV per atom above another structure of this formula, a measured one (COD 1522269) in space group Pnma."]}, "run_times": {"this_property": ["r²SCAN+rVV10 single point, 97 runs: from 29 s (12 atoms, 192 k-points) to 3.6 min (24 atoms, 96 k-points) on 16 vCPUs, summing to 3.1 h.", "r²SCAN DFPT permittivity and Born charges with their ground state (12 atoms, 90 k-points, further k-points of its own for the field's response): 4.3 min on 16 vCPUs (Intel Xeon).", "phonopy, phonon spectrum and thermal properties from given force constants (12 atoms): 2 s on 4 vCPUs (AMD EPYC).", "phonopy, phonon density of states from given force constants (12 atoms): 2 s on 4 vCPUs (AMD EPYC).", "phonopy, phonon dispersion from given force constants (12 atoms): 1 s on 4 vCPUs (AMD EPYC).", "Together these used 50 vCPU-hours."]}}